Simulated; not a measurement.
{"series": "Capture at the levels of N_O in zircon, ZrSiO₄", "what_changes": "the charge", "about": "These values are gathered from the members' own records, and the series may have further members that aren't given here. A pair of members is compared in the methods that have both. The methods disagree on it if two put it in opposite orders, each by more than any stated margin, and it's otherwise too close to tell if one is within that margin. Signs are counted likewise. A percentage is null where the mean size is within the margin. Agreement between methods doesn't show that they're right.", "quantities": [{"quantity": "the level above the valence band, in eV", "methods_and_checks": ["DFT, in supercells of 120 to 224 sites, with the screened hybrid HSE06, r²SCAN with 1/ε∞ of exact exchange (DD-r²SCAN), the middle-range hybrid HISS and plain r²SCAN. Each has its own band edges and its own curves, along the line between the two charges' minima. A small v is a vacancy. HSE06's levels passed their lab check, missing 55 measured ones, mostly in Si, Ge and GaN, by 0.13 eV on average (10% of the gap), while HISS's and r²SCAN's failed it. HSE06's differences within a host missed by 0.14 eV, nearly their own mean size, its only three in oxides were about 0.4 eV too shallow, and no gate oxide or silicon nitride was checked."], "members": [{"member": "(+4/+3)", "note": "+3 is never the stable charge. Its own record has further notes. In N_O(+4), N has left its site. Its +4 is a form that was reached from a neighbouring charge, 1.57 eV (24% of the gap) under the search's, and other members may have such a form uncounted. The search for starts, in HSE06 or r²SCAN, met a state well under its own lowest N_O(+4), at this charge or another, in which the host had rearranged further or another defect had formed. That state wasn't taken as a start. The search for starts, in HSE06 or r²SCAN, met a state well under its own lowest N_O(+3), at this charge or another, in which the host had rearranged further or another defect had formed. That state wasn't taken as a start.", "DD-r²SCAN": 3.5, "HISS": 3.53, "r²SCAN": 2.11}, {"member": "(+1/0)", "note": "+1 is never the stable charge. Its own record has further notes. The search for starts, in HSE06 or r²SCAN, met a state well under its own lowest N_O(+1), at this charge or another, in which the host had rearranged further or another defect had formed. That state wasn't taken as a start.", "HSE06": 1.48, "DD-r²SCAN": 1.83, "HISS": 1.93, "r²SCAN": 0.43}, {"member": "(0/-1)", "HSE06": 2.48, "DD-r²SCAN": 3.27, "HISS": 3.24, "r²SCAN": 1.69}]}, {"quantity": "the mean of the two charges' relaxation energies, in eV", "methods_and_checks": ["DFT, in supercells of 120 to 224 sites, with the screened hybrid HSE06, r²SCAN with 1/ε∞ of exact exchange (DD-r²SCAN), the middle-range hybrid HISS and plain r²SCAN. Each has its own band edges and its own curves, along the line between the two charges' minima. A small v is a vacancy. These missed their lab check: 20 in HSE06, mostly in GaN, were too large by 0.17 eV on average (53% of their mean), as an offset and not a factor, though changes within a host were good to 28%."], "members": [{"member": "(+4/+3)", "note": "+3 is never the stable charge. Its own record has further notes. In N_O(+4), N has left its site. Its +4 is a form that was reached from a neighbouring charge, 1.57 eV (24% of the gap) under the search's, and other members may have such a form uncounted. HSE06's, DD-r²SCAN's and r²SCAN's rest on an extended curve."}, {"member": "(+1/0)", "note": "+1 is never the stable charge. Its own record has further notes.", "HSE06": 3.36, "DD-r²SCAN": 3.63, "HISS": 3.79, "r²SCAN": 2.83}, {"member": "(0/-1)", "HSE06": 1.24, "DD-r²SCAN": 1.31, "HISS": 1.35, "r²SCAN": 1.13}]}, {"quantity": "the classical barrier to capturing an electron, in eV, where the level is in the gap and the curves give one under 2.5", "methods_and_checks": ["DFT, in supercells of 120 to 224 sites, with the screened hybrid HSE06, r²SCAN with 1/ε∞ of exact exchange (DD-r²SCAN), the middle-range hybrid HISS and plain r²SCAN. Each has its own band edges and its own curves, along the line between the two charges' minima. A small v is a vacancy. These missed their lab check: half of 16 in HSE06 were 0.12 to 2.3 eV where the measured activation energy is under 0.09, so a high one doesn't show that the real capture is slow."], "members": [{"member": "(+4/+3)", "note": "+3 is never the stable charge. Its own record has further notes. In N_O(+4), N has left its site. Its +4 is a form that was reached from a neighbouring charge, 1.57 eV (24% of the gap) under the search's, and other members may have such a form uncounted. HSE06's is over 2.5."}, {"member": "(+1/0)", "note": "+1 is never the stable charge. Its own record has further notes. HSE06's, HISS's and r²SCAN's rest on an extended curve.", "HSE06": 0.0, "HISS": 0.0, "r²SCAN": 0.01}, {"member": "(0/-1)"}]}, {"quantity": "the classical barrier to capturing a hole, in eV, where the level is in the gap and the curves give one under 2.5", "methods_and_checks": ["DFT, in supercells of 120 to 224 sites, with the screened hybrid HSE06, r²SCAN with 1/ε∞ of exact exchange (DD-r²SCAN), the middle-range hybrid HISS and plain r²SCAN. Each has its own band edges and its own curves, along the line between the two charges' minima. A small v is a vacancy. These missed their lab check: half of 16 in HSE06 were 0.12 to 2.3 eV where the measured activation energy is under 0.09, so a high one doesn't show that the real capture is slow."], "members": [{"member": "(+4/+3)", "note": "+3 is never the stable charge. Its own record has further notes. In N_O(+4), N has left its site. Its +4 is a form that was reached from a neighbouring charge, 1.57 eV (24% of the gap) under the search's, and other members may have such a form uncounted. DD-r²SCAN's and r²SCAN's rest on an extended curve."}, {"member": "(+1/0)", "note": "+1 is never the stable charge. Its own record has further notes."}, {"member": "(0/-1)", "note": "HSE06's and r²SCAN's rest on an extended curve.", "r²SCAN": 0.09}]}]}